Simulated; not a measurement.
{"conductor": "Ru (hcp)", "grain_boundary": "asymmetric 86° boundary (8 -9 1 5)/(4 -3 -1 -15)", "guest": "O", "series": ["One O atom in each repeat of the asymmetric 86° boundary (8 -9 1 5)/(4 -3 -1 -15) of Ru (hcp)"], "method_of_the_energies": "Plane-wave PAW DFT in our DFT code, at 0 K, without vibrations or spin–orbit coupling. The periodic cell has 234 atoms, and two boundaries about 16 Å apart, which an inversion makes alike. r²SCAN relaxed its atoms (to 0.015 eV/Å, on a coarser mesh, and without the program's test for saddles) and its third vector. The energies are single points on a mesh of 20 k-points in the whole zone, in a single layer along the normal, with a Gaussian smearing of 0.15 eV extrapolated to none, and with the search for lower electronic states on. Those in PBEsol and RPBE are on r²SCAN's structures, scaled evenly to each method's own bulk volume. The plane waves fade out smoothly around 540 eV in r²SCAN, 510 eV in PBEsol and 510 eV in RPBE. The segregation energy is the cost of moving the guest to the boundary from the perfect crystal, so a negative one favours the boundary. In the perfect crystal the guest has the lowest of 3 forms that r²SCAN relaxed, in holes that a learned potential proposed or in an atom's place. That cell is fixed, and has 144 sites and 66 k-points. Any of the host's atoms that are gained or lost count at the bulk's energy. The clean boundary has the same cutoffs and k-points.", "method_of_the_resistance": "Landauer transmission at zero bias between two semi-infinite perfect crystals, from plane-wave PAW DFT in our DFT code, in r²SCAN, PBEsol and LAK (the meta-GGA of Lebeda, Aschebrock and Kümmel), all on one structure. The junction's potential comes from a slab of 350 atoms, with about 15 Å or more of each crystal, k-points that span 38 Å or more, a Gaussian smearing of 0.1 eV and no search for lower electronic states. Each crystal's potential comes from a bulk run of its own. The plane waves fade out smoothly around 540 eV in r²SCAN, 510 eV in PBEsol and 570 eV in LAK. The conductance per area, G, is averaged over the electrons' energies at 300 K, with the atoms at rest, and is summed over 52 inequivalent k-points in r²SCAN, on a fixed mesh of 10×10. With G₁ and G₂ the perfect crystals' ballistic conductances, the specific resistance is 1/G − (1/G₁ + 1/G₂)/2, a formula that takes the arriving electrons' directions to be randomised. 1 fΩ m² is 10⁻¹⁵ Ω m². The junction is one boundary of the periodic cell, cut midway to the next on each side, and not relaxed again. The program's second, refined self-consistent run was left out.", "structure_found_by": "The clean boundary is the lowest that r²SCAN relaxed after a search on learned potentials. The learned potential PET-MAD relaxed one O atom in each of 161 of the boundary's holes, which gave 143 unlike sites that lie within 4 Å of its plane and beside a disturbed atom. This series takes that potential's three lowest, and others spread evenly over its ranks. This one was number 74 from the lowest, and r²SCAN relaxed it, with no annealing. The guests repeat with the cell.", "tests": "For three lone O and C atoms at such boundaries in Ru and Cu, finer meshes at the boundary changed the segregation energy by at most 0.025 eV (2.5%). A finer sum over k-points, with 15 Å of each crystal in place of 11, changed the added resistance by at most 3% of itself. Thicker grains weren't tested with a guest. Without one, grains about 1.7 times as thick changed the resistance by 7% in MoSi2, by 4% in Cu and by under 2% in seven other conductors. On 15 ordered grain boundaries in 11 conductors, 25 Å of each crystal in the slab changed the resistance by at most 0.5%. As a second code, SIESTA with TBtrans repeated 21 of our smaller general boundaries and faults in PBEsol, on the same structures and by the same formula. Of those, 9 had guests, and all were drawn at random. Our DFT code's whole resistance differed from SIESTA's by a median 0.9%, and by at most 19%.", "lab_check": "We found no usable measurement of what a known amount of an impurity adds to a boundary's resistance. On elemental metals' clean boundaries this method missed its lab check, as in earlier studies, since real polycrystals resisted up to several times as much. These energies haven't been compared with measurements.", "geometry": {"chosen": "At random, from the boundaries with unlike planes on the two sides that fit a small periodic cell, are turned by over 15° and lie over 10° from a symmetric one. It stands for a general boundary, but isn't a draw from a real film's.", "lower grain": {"plane": "(8 -9 1 5)", "along_x": "[0 -1 1 -2]"}, "upper grain": {"plane": "(4 -3 -1 -15)", "along_x": "[-2 -5 7 0]"}, "disorientation_deg": 86, "that_smallest_equivalent_rotation's_axis_from_the_boundary's_normal_deg": 52, "largest_strain_of_either_grain_in_the_plane_percent": 0.14, "r²SCAN_lattice_constants_A": [2.704, 2.704, 4.262]}, "guests_per_nm2": 0.97, "segregation_energy_eV": {"r²SCAN": -0.95, "PBEsol": -1.05, "RPBE": -0.89}, "resistance": {"r²SCAN": {"specific_resistance_fOhm_m2": 0.845, "conductance_per_fOhm_m2": 0.6874, "perfect_crystal's_ballistic_conductance_per_fOhm_m2": {"lower grain": 1.53, "upper grain": 1.76}, "percent_of_channels_reflected": {"lower grain": 55.2, "upper grain": 61.0}, "percent_that_must_reflect_for_want_of_a_channel_at_the_same_wavevector_of_this_cell": {"lower grain": 0.0, "upper grain": 13.0}, "change_in_the_resistance_on_every_other_k_point_percent": 0.7}, "PBEsol": {"specific_resistance_fOhm_m2": 0.844, "conductance_per_fOhm_m2": 0.6866, "perfect_crystal's_ballistic_conductance_per_fOhm_m2": {"lower grain": 1.53, "upper grain": 1.75}, "percent_of_channels_reflected": {"lower grain": 55.0, "upper grain": 60.8}, "percent_that_must_reflect_for_want_of_a_channel_at_the_same_wavevector_of_this_cell": {"lower grain": 0.0, "upper grain": 13.0}, "change_in_the_resistance_on_every_other_k_point_percent": 0.6}, "LAK": {"specific_resistance_fOhm_m2": 0.855, "conductance_per_fOhm_m2": 0.6832, "perfect_crystal's_ballistic_conductance_per_fOhm_m2": {"lower grain": 1.54, "upper grain": 1.77}, "percent_of_channels_reflected": {"lower grain": 55.5, "upper grain": 61.4}, "percent_that_must_reflect_for_want_of_a_channel_at_the_same_wavevector_of_this_cell": {"lower grain": 0.0, "upper grain": 13.0}, "change_in_the_resistance_on_every_other_k_point_percent": 0.7}}, "its_range_across_methods_as_percent_of_their_mean": 1.4, "resistivity_that_one_such_boundary_across_a_line_every_10_nm_would_add_uOhm_cm": {"r²SCAN": 8.45, "PBEsol": 8.44, "LAK": 8.55}, "the_clean_boundary": {"r²SCAN_energy_J_m2": 2.27, "specific_resistance_fOhm_m2": {"r²SCAN": 0.814, "PBEsol": 0.816, "LAK": 0.822}}, "added_resistance": {"fOhm_m2": {"r²SCAN": 0.031, "PBEsol": 0.028, "LAK": 0.033}, "as_percent_of_the_clean": {"r²SCAN": 3.8, "PBEsol": 3.5, "LAK": 4.1}, "agreement": "Every method has the resistance rise.", "fOhm_m2_on_every_other_k_point": {"r²SCAN": 0.031, "PBEsol": 0.029, "LAK": 0.033}}, "the_boundary": {"about": "In r²SCAN, against the perfect crystal with as many atoms. An atom is disturbed if its dozen or so nearest neighbours lie, as a root mean square, over 0.26 Å from their places on either side. Those counts, the distances and the holes are of the host's atoms alone. A guest's neighbours reach to 1.25 times its shortest bond to another element, allowing for the atoms' sizes.", "guests": [{"height_over_the_boundary's_plane_A": 2.1, "neighbours_A": [["Ru", 2.0], ["Ru", 2.02], ["Ru", 2.05], ["Ru", 2.07], ["Ru", 2.32]], "Voronoi_volume_A3": 10.8, "Bader_charge_e": -0.99}], "the_guest_in_the_bulk": {"sort": "an added atom", "neighbours_A": [["Ru", 1.88], ["Ru", 1.91], ["Ru", 1.91], ["Ru", 1.91]], "Voronoi_volume_A3": 9.9, "Bader_charge_e": -0.98}, "farthest_that_a_host_atom_moved_A": 1.12, "with_the_guests": {"repeat's_area_A2": 103.6, "excess_volume_A3_per_A2": 0.39, "disturbed_atoms_per_nm2": 43.5, "thickness_of_their_layer_A": 7.6, "change_in_pairs_within_3.24_A_per_nm2": {"Ru–Ru": -18.3}, "shortest_distances_A": {"Ru–Ru": {"here": 2.35, "in_the_bulk": 2.64}}, "roomiest_hole's_distance_to_its_atoms_A": {"here": 2.14, "in_the_bulk": 1.89}}, "clean": {"repeat's_area_A2": 103.6, "excess_volume_A3_per_A2": 0.33, "disturbed_atoms_per_nm2": 38.6, "thickness_of_their_layer_A": 6.7, "change_in_pairs_within_3.24_A_per_nm2": {"Ru–Ru": -19.3}, "shortest_distances_A": {"Ru–Ru": {"here": 2.38, "in_the_bulk": 2.64}}, "roomiest_hole's_distance_to_its_atoms_A": {"here": 2.19, "in_the_bulk": 1.89}}}, "structure": {"repeat_in_the_plane_A": [[9.7382, 0.0, 0.0], [0.3638, 10.6345, 0.0]], "lower_crystal": {"fills_the_heights_below_A": -0.13, "vectors_A": [[9.7382, 0.0, 0.0], [0.3638, 10.6345, 0.0], [1.1266, -2.4437, 0.2608]], "atoms_A": [["Ru", 5.617, 1.09, -0.022], ["Ru", 4.123, 0.629, 2.108]]}, "atoms_between_A": [["Ru", 5.618, 1.091, -0.019], ["Ru", 4.484, 9.544, 0.019], ["Ru", 7.105, 9.276, 0.238], ["Ru", 5.611, 7.101, 0.286], ["Ru", 8.23, 6.83, 0.502], ["Ru", 6.734, 4.658, 0.548], ["Ru", 9.359, 4.393, 0.766], ["Ru", 7.858, 2.222, 0.802], ["Ru", 0.752, 1.957, 1.016], ["Ru", 9.348, 10.406, 1.061], ["Ru", 2.241, 10.136, 1.285], ["Ru", 0.738, 7.955, 1.316], ["Ru", 3.362, 7.699, 1.541], ["Ru", 1.869, 5.517, 1.587], ["Ru", 4.498, 5.254, 1.815], ["Ru", 3.004, 3.081, 1.842], ["Ru", 5.62, 2.808, 2.063], ["Ru", 4.13, 0.626, 2.113], ["Ru", 6.735, 0.368, 2.314], ["Ru", 5.615, 8.829, 2.372], ["Ru", 8.231, 8.552, 2.59], ["Ru", 6.748, 6.378, 2.64], ["Ru", 9.362, 6.105, 2.843], ["Ru", 7.877, 3.925, 2.917], ["Ru", 0.767, 3.672, 3.118], ["Ru", 8.973, 1.498, 3.119], ["Ru", 1.898, 1.223, 3.324], ["Ru", 0.756, 9.663, 3.411], ["Ru", 3.382, 9.414, 3.632], ["Ru", 1.855, 7.25, 3.681], ["Ru", 4.493, 6.986, 3.859], ["Ru", 2.988, 4.815, 3.955], ["Ru", 5.612, 4.529, 4.162], ["Ru", 4.113, 2.342, 4.2], ["Ru", 6.735, 2.07, 4.434], ["Ru", 5.588, 10.53, 4.494], ["Ru", 8.209, 10.291, 4.64], ["Ru", 6.739, 8.09, 4.747], ["Ru", 9.362, 7.812, 4.945], ["Ru", 7.873, 5.646, 5.002], ["Ru", 0.746, 5.397, 5.247], ["Ru", 9.013, 3.251, 5.259], ["Ru", 0.362, 0.757, 5.289], ["Ru", 1.889, 2.924, 5.495], ["Ru", 1.908, 8.978, 5.777], ["Ru", 2.978, 0.534, 5.788], ["Ru", 3.007, 6.544, 5.938], ["Ru", 4.519, 8.705, 6.072], ["Ru", 5.59, 6.28, 6.187], ["Ru", 4.143, 4.032, 6.29], ["Ru", 6.798, 3.761, 6.514], ["Ru", 5.288, 1.621, 6.601], ["Ru", 7.992, 1.381, 6.752], ["Ru", 9.316, 9.538, 6.858], ["Ru", 6.731, 9.874, 6.866], ["Ru", 7.853, 7.383, 7.098], ["Ru", 0.854, 7.126, 7.285], ["Ru", 8.982, 4.978, 7.431], ["Ru", 1.866, 4.594, 7.494], ["Ru", 0.875, 1.116, 7.578], ["Ru", 3.073, 2.202, 7.852], ["Ru", 3.956, 5.795, 8.177], ["Ru", 3.874, 10.131, 8.194], ["Ru", 6.51, 5.49, 8.389], ["Ru", 5.634, 8.123, 8.612], ["Ru", 1.333, 9.477, 8.612], ["Ru", 5.204, 3.396, 8.689], ["Ru", 6.488, 0.933, 8.767], ["Ru", 7.878, 3.182, 8.89], ["Ru", 8.13, 9.046, 9.009], ["Ru", 0.75, 3.128, 9.139], ["Ru", 3.03, 7.825, 9.342], ["Ru", 8.973, 0.962, 9.43], ["Ru", 0.345, 7.252, 9.702], ["Ru", 4.387, 1.356, 9.989], ["Ru", 7.602, 6.721, 10.066], ["Ru", 1.908, 0.802, 10.101], ["Ru", 2.251, 5.357, 10.371], ["Ru", 4.918, 5.968, 10.386], ["Ru", 9.326, 4.868, 10.628], ["Ru", 6.59, 10.186, 10.768], ["O", 8.647, 10.371, 10.846], ["Ru", 4.118, 9.592, 10.889], ["Ru", 6.736, 4.207, 10.959], ["Ru", 1.523, 9.02, 11.175], ["Ru", 4.118, 3.623, 11.224], ["Ru", 1.544, 3.055, 11.493], ["Ru", 8.673, 8.477, 11.557], ["Ru", 8.639, 2.463, 11.703], ["Ru", 5.973, 7.856, 11.735], ["Ru", 3.336, 7.279, 11.934], ["Ru", 6.007, 1.869, 12.009], ["Ru", 0.755, 6.639, 12.205], ["Ru", 3.349, 1.218, 12.279], ["Ru", 7.861, 6.058, 12.506], ["Ru", 0.74, 0.679, 12.518], ["Ru", 7.858, 0.102, 12.815], ["Ru", 5.234, 5.441, 12.828], ["Ru", 2.63, 4.865, 12.958], ["Ru", 5.56, 10.067, 13.093], ["Ru", 9.734, 4.268, 13.21], ["Ru", 2.996, 9.506, 13.313], ["Ru", 7.121, 3.667, 13.511], ["Ru", 0.4, 8.902, 13.614], ["Ru", 4.492, 3.073, 13.768], ["Ru", 7.475, 8.285, 13.856], ["Ru", 1.864, 2.477, 14.067], ["Ru", 4.853, 7.696, 14.106], ["Ru", 8.995, 1.903, 14.298], ["Ru", 2.236, 7.097, 14.336], ["Ru", 6.359, 1.295, 14.567], ["Ru", 9.369, 6.5, 14.577], ["Ru", 3.741, 0.708, 14.86], ["Ru", 6.74, 5.922, 14.877], ["Ru", 1.119, 0.115, 15.08], ["Ru", 4.112, 5.315, 15.151], ["Ru", 1.5, 4.725, 15.35], ["Ru", 8.603, 10.147, 15.364]], "upper_crystal": {"fills_the_heights_above_A": 15.507, "vectors_A": [[-9.7382, 0.0, 0.0], [-0.3638, -10.6345, 0.0], [-2.6212, -0.5951, 0.2604]], "atoms_A": [["Ru", -1.126, 4.136, 15.659], ["Ru", -0.75, 1.894, 14.314]]}}, "run_times": ["relaxations of the guest in the boundary's holes, on the learned potential PET-MAD (234 atoms): 521 s on 32 vCPUs (Intel Xeon).", "r²SCAN relaxation of the boundary with its guest, in our DFT code (234 atoms): 27 s on one H200.", "r²SCAN single points of the grains' perfect crystals, in our DFT code, 2 runs (2 atoms): 8 to 21 s each on one H200.", "r²SCAN relaxation of the clean boundary, in our DFT code (232 atoms): 12 s on one H200.", "relaxations of the guest in the perfect crystal's holes, on the learned potential PET-MAD (145 atoms): 95 s on 16 vCPUs (Intel Xeon).", "r²SCAN relaxation of the guest in the perfect crystal, in our DFT code, 3 runs (144 to 145 atoms): 184 to 344 s each on 16 vCPUs (AMD EPYC).", "r²SCAN single point of the perfect supercell, in our DFT code (144 atoms): 56 s on 16 vCPUs (AMD EPYC).", "r²SCAN single point of the guest in the perfect crystal, in our DFT code (145 atoms): 90 s on one H200.", "r²SCAN single point of the perfect supercell, in our DFT code (144 atoms): 72 s on one H200.", "PBEsol relaxation of the bulk, in our DFT code (2 atoms): 8 s on 16 vCPUs (AMD EPYC).", "PBEsol single point of the guest in the perfect crystal, in our DFT code (145 atoms): 56 s on one H200.", "PBEsol single point of the perfect supercell, in our DFT code (144 atoms): 40 s on one H200.", "RPBE relaxation of the bulk, in our DFT code (2 atoms): 9 s on 16 vCPUs (AMD EPYC).", "RPBE single point of the guest in the perfect crystal, in our DFT code (145 atoms): 57 s on one H200.", "RPBE single point of the perfect supercell, in our DFT code (144 atoms): 44 s on one H200.", "r²SCAN single point of the bicrystal with its guests, in our DFT code (234 atoms): 187 s on one H200.", "PBEsol single point of the bicrystal with its guests, in our DFT code (234 atoms): 88 s on one H200.", "PBEsol single points of the grains' perfect crystals, in our DFT code (2 atoms): 9 s on one H200.", "RPBE single point of the bicrystal with its guests, in our DFT code (234 atoms): 55 s on one H200.", "RPBE single points of the grains' perfect crystals, in our DFT code (2 atoms): 10 s on one H200.", "r²SCAN single point of the bicrystal, in our DFT code (232 atoms): 176 s on one H200.", "PBEsol single point of the bicrystal, in our DFT code (232 atoms): 81 s on one H200.", "RPBE single point of the bicrystal, in our DFT code (232 atoms): 50 s on one H200.", "r²SCAN transmission in our DFT code, 2 runs (349 to 350 atoms): 325 to 343 s each on one H200.", "PBEsol transmission in our DFT code, 2 runs (349 to 350 atoms): 302 to 312 s each on one H200.", "LAK transmission in our DFT code, 2 runs (349 to 350 atoms): 375 to 411 s each on one H200.", "r²SCAN relaxation of the boundary with its guests taken out again, in our DFT code (232 atoms): 27 s on one H200."]}